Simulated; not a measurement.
{"formula": "Y2Zr3Si4", "space_group": "P2_1/c", "property": "relaxed structure and formation energy", "method": {"name": "r²SCAN", "program": "dft", "known_error": "On alloys and other crystals with few anions or none in our tests, it missed measured formation enthalpies by 0.05 eV per atom and volumes by 1.5% on average. Its competing phases and elements may have used any of our builds. Put on one zero, their energies agreed within 0.13 meV per atom in nine of ten, but about one magnetic run in fifty ended in another state."}, "notes": ["A learned potential took the relaxation's first steps, and DFT finished it. No distortion of lower symmetry was looked for, except any that an order of spins or orbitals brings, so the crystal may be unstable against one.", "The hull is built from a list of measured and predicted phases of these elements, in the same method. Most of those were relaxed by a learned potential and then loosely by DFT, which in a few left the potential's cell as it was.", "In our tests the cohesive energies of 22 transition metals missed by 0.4 eV per atom on average, and a compound carries its elements' errors in proportion.", "The states at the Fermi level are averaged over about 0.1 eV.", "A label such as Zr1 counts that element's sites, in the structure's order.", "The formation energy is relative to hcp Y (ferromagnetic in r²SCAN, unlike the real metal; the moments lower that metal by about 40 meV per Y atom), ω-Zr (lower in r²SCAN than its usual form) and diamond Si.", "Our list of phases has no other structure of this formula, so none was compared."], "values": {"formation_energy_eV_per_atom": -0.943, "energy_above_hull_meV_per_atom": 0, "cohesive_energy_eV_per_atom": 5.83, "band_gap_eV": 0.0, "states_at_fermi_level_per_eV_per_atom": 0.61, "unenhanced_sommerfeld_coefficient_mJ_per_K2_per_mol_of_atoms": 1.43, "density_g_per_cm3": 5.15, "volume_Å3_per_atom": 20.2, "magnetic_order": "none", "dimensions_of_bonding": 3, "is_polar": false, "nearest_neighbours_Å": {"Si–Si": 2.5, "Zr–Si": 2.71, "Y–Si": 2.91}, "neighbours": {"Y": "7 Si at 2.91 to 3.37 Å, 4 Zr at 3.41 to 3.59 Å and 3 Y (1 at 3.70 and 2 at 3.73 Å)", "Zr1": "6 Si (2 at 2.82, 2 at 2.91 and 2 at 2.93 Å), 4 Zr (2 at 3.15 and 2 at 3.19 Å) and 4 Y (2 at 3.41 and 2 at 3.44 Å)", "Zr2": "6 Si at 2.71 to 2.81 Å, 4 Zr (1 at 3.15, 1 at 3.19 and 2 at 3.70 Å) and 2 Y at 3.54 and 3.59 Å", "Si1": "1 Si at 2.51 Å, 5 Zr at 2.71 to 2.91 Å and 3 Y (1 at 2.95, 1 at 2.99 and 1 at 3.09 Å)", "Si2": "1 Si at 2.50 Å, 4 Zr (1 at 2.73, 2 at 2.81 and 1 at 2.93 Å) and 4 Y at 2.91 to 3.37 Å"}, "lowest_mixture_of_other_formulas": [{"formula": "Zr3Si2", "space_group": "P4/mbm", "share_of_atoms": 0.556, "formation_energy_eV_per_atom": -0.928, "structure_is_from": "the Materials Project"}, {"formula": "YSi", "space_group": "Cmcm", "share_of_atoms": 0.444, "formation_energy_eV_per_atom": -0.9, "structure_is_from": "the Materials Project"}], "energy_above_that_mixture_meV_per_atom": -27}, "structure": {"cell": {"a": 7.324, "b": 7.332, "c": 7.116, "beta": 107.92}, "sites": [["Y", "4e", 0.3068, 0.1729, 0.4246], ["Zr", "2a", 0, 0, 0], ["Zr", "4e", 0.2473, 0.6809, 0.2503], ["Si", "4e", 0.0074, 0.1216, 0.6267], ["Si", "4e", 0.4184, 0.5317, 0.6275]], "relaxed_in": "r²SCAN", "before_relaxation": {"source": "a calculated one from the Alexandria database", "space_group": "P2_1/c", "cell": {"a": 7.328, "b": 7.336, "c": 7.125, "beta": 108.02}, "sites": [["Y", "4e", 0.3073, 0.1727, 0.4253], ["Zr", "2a", 0, 0, 0], ["Zr", "4e", 0.2479, 0.6808, 0.2507], ["Si", "4e", 0.0079, 0.1221, 0.6273], ["Si", "4e", 0.4185, 0.5318, 0.6285]]}}, "notes_on_the_results": {"notes": ["The relaxed crystal is itself among the listed phases, one from Alexandria.", "No lower state came from starting with parallel or opposed spins."]}, "run_times": {"relaxation_and_ground_state": ["The learned potential PET-MAD, first guess at the structure, which DFT may not use (18 atoms): 12 s on 4 vCPUs (Intel Xeon).", "r²SCAN single point, 11 runs: from 10 s (18 atoms, 96 k-points, light settings) to 3.2 min (36 atoms, 60 k-points, spin-polarised, light settings) on 4 vCPUs, summing to 14 min.", "r²SCAN single point, 2 runs (spin-polarised, light settings): 9 s (18 atoms, 96 k-points) and 38 s (36 atoms, 63 k-points) on 16 vCPUs (AMD EPYC).", "r²SCAN relaxation (18 atoms, 120 k-points, 6 steps): 11 s on 16 vCPUs (AMD EPYC).", "r²SCAN single point with band energies (18 atoms, 150 k-points, bands at 199 k-points): 3 s on one H100 GPU.", "Together these used 73 vCPU-minutes and 3 s of an H100."]}}